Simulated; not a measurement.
{"property": "XPS core-level shifts at a defect", "host": "tetragonal SrTiO₃", "formula": "SrTiO3", "space_group": "I4/mcm", "defect": "Sc on a site of Ti", "symbol": "Sc_Ti(-1)", "charge": -1, "series": ["Core-level shifts of the host's atoms around a guest on a site of Ti in tetragonal SrTiO₃"], "method": "Every value is calculated by DFT, and not measured, in the plane-wave PAW program VASP 6.6.1. The cell has 130 sites, on a lattice from r²SCAN in our DFT code, with one mean-value k-point, a cutoff of 410 eV and the PAW files O, Sc_sv, Sr_sv and Ti_sv. The start is the lowest state of this charge in an earlier search of many sites, shapes and spins, in r²SCAN and HSE06. Its relaxation is in the meta-GGA r²SCAN, as a closed shell. That state's bonds, charges and core levels are used to choose at most three atoms, within 5.5 Å of the defect. On that structure, r²SCAN, the screened hybrid HSE06 and the GGA PBEsol give each one's binding energy as the difference of two total energies (ΔSCF), without and with a whole core hole. Its electron leaves the cell, the valence electrons relax, and the atoms and the other core electrons are held. The hole has no spin, and there is no spin–orbit coupling. Such an energy holds a constant of the PAW file, so only its shift is given, from a reference in the same supercell. Our own code aligns each cell with the perfect one by its far atoms' core levels, and takes out the potential of a charged defect's images, as Kumagai and Oba's point charges (Phys. Rev. B 89, 195205) in the crystal's calculated static permittivity. Bader charges are from critic2, with the smooth valence density summed in the whole density's basins, so they can differ from all-electron ones. The warm-ups start from neutral atoms' density, which in a charged cell draws a harmless warning from VASP's mixer (BRMIX).", "definitions": "A positive shift is to a higher binding energy. It's that between two peaks of one sample, with one Fermi level, in the limit of few defects. A defect that moves the Fermi level also moves all the peaks together, which isn't counted. A charged defect's own potential is counted, with no screening by free carriers or by a nearby defect of the other sign. The initial-state part is from the Kohn–Sham core level in the ground state, and the screening part is the rest, which is negative where the electrons screen the hole better than at the reference. The final state is the one that an SCF with a closed shell reached, and there are no satellites, widths or intensities. Few atoms lie beside a dilute defect, so a shift doesn't show that its peak could be seen. A small v is a vacancy.", "lab_check": "This method missed its lab check, whose mark was a mean miss of 25%. On 36 shifts of a host's atom with one or two known bonds changed, r²SCAN's mean miss was 0.63 eV, or 56% of the measured shifts' mean size (59% in HSE06 and 52% in PBEsol). Of the 34 that were measured at 0.3 eV or more, it gave 33 the right sign and 1 almost no shift, but it gave the smaller shift of Si–H in silicon the wrong sign. All are lines of O, C, Si, Ge or As, so no metal's line was checked, and none was measured at a lone defect in a bulk crystal. They are of the same bond at a surface, at an interface or in a film, where its strain, screening and charge differ. Our shift was too large in 13 of the 14 where our defect was charged (mostly O–H), and too small in 15 of the 22 where it was neutral. On 6 shifts between two forms of a guest, mostly in heavily doped or implanted samples, r²SCAN's mean miss was 2.55 eV (89%), with every sign right. Most of that miss is from two shifts in SiO₂ between forms of opposite charge, which it made about 2.5 times too large.", "known_error": "In our tests in r²SCAN, a cell about twice as large moved 35 shifts at 16 charged defects by a mean 0.02 eV (1.5% of their mean size) and at most 0.08, and 12 shifts at 6 neutral ones by a mean 0.04 eV (6%) and at most 0.15, at a deep defect in silicon. A cutoff of 600 eV with harder PAW files for the light elements moved 20 shifts by a mean 0.01 eV (0.7%). Like atoms' core levels in the perfect cells differ by up to 0.04 eV, and mostly by under 0.01, so a shift of under 0.1 eV means little. Searching 61 defects again, with three times the random moves, found a lower state at 7 of their 183 stable charges (4%).", "notes": ["Sc's own line isn't given, as this defect is the reference for Sc's other forms in this crystal."], "lines": [{"line": "O 1s", "atom": "O2", "which": "the O whose bonds the defect changes most, or one of several such, which is on or near a site of its own, 2.0 Å from the nearest part of the defect", "neighbours_in_r²SCAN": "1 Ti at 1.88 Å, 1 Sc at 2.04 Å and 4 Sr at 2.66 to 2.88 Å", "Bader_charge_in_r²SCAN_e": -1.33, "against": "the line of O on the same kind of site in the perfect crystal", "shift_eV": {"r²SCAN": -0.09, "HSE06": -0.12, "PBEsol": -0.08}, "shift_from_the_mean_line_of_all_its_sites_eV": {"r²SCAN": -0.08, "HSE06": -0.11, "PBEsol": -0.07}, "agreement_between_methods": "The three methods don't settle the sign, as at least one is within 0.1 eV of zero. They span 0.04 eV.", "parts_in_r²SCAN_eV": {"initial_state": -0.22, "screening": 0.13}, "alignment_and_images_included_in_r²SCAN_eV": -0.02, "reference_sites_in_r²SCAN": [{"share": 0.67, "neighbours": "2 Ti at 1.96 Å and 4 Sr at 2.67 to 2.85 Å", "Bader_charge_e": -1.31, "shift_from_the_mean_eV": 0.0}, {"is_this_atom's": true, "share": 0.33, "neighbours": "2 Ti at 1.96 Å and 4 Sr at 2.76 Å", "Bader_charge_e": -1.31, "shift_from_the_mean_eV": 0.01}]}, {"line": "Sr 3d", "atom": "Sr15", "which": "the Sr whose bonds the defect changes most, or one of several such, which is on or near a site of its own, 3.4 Å from the nearest part of the defect", "neighbours_in_r²SCAN": "12 O at 2.59 to 2.95 Å", "Bader_charge_in_r²SCAN_e": 1.62, "against": "the line of Sr in the perfect crystal", "shift_eV": {"r²SCAN": 0.04, "HSE06": 0.04, "PBEsol": 0.04}, "agreement_between_methods": "The three methods agree that it's within 0.1 eV of zero. They span 0.00 eV.", "parts_in_r²SCAN_eV": {"initial_state": 0.05, "screening": -0.01}, "alignment_and_images_included_in_r²SCAN_eV": -0.02, "reference_sites_in_r²SCAN": [{"neighbours": "12 O at 2.67 to 2.85 Å", "Bader_charge_e": 1.63}]}], "structure_in_r²SCAN": {"shape": "One Sc lies on a 6-fold site of Ti, with 6 O at 2.04 to 2.05 Å.", "largest_force_eV_per_Å": 0.03, "triplet_above_the_closed_shell_at_this_structure_and_k_point_eV": 2.66, "nearest_and_most_shifted_atoms": {"columns": "atom, x, y and z (Å from the defect's middle), Bader charge (e), and initial-state shift (eV; O 1s, Sr 3d and Ti 2p) from its own site in the perfect crystal, or for one of the defect's own atoms from its reference", "rows": ["Sc1 0.000 0.000 0.000 +2.04 –", "O2 0.017 0.109 -2.041 -1.33 -0.22", "O3 1.562 1.319 0.104 -1.32 -0.21", "O4 1.300 -1.581 -0.044 -1.32 -0.22", "O5 -1.314 1.575 0.059 -1.32 -0.19", "O6 -0.042 -0.120 2.049 -1.32 -0.19", "O7 -1.582 -1.306 -0.081 -1.32 -0.18", "Sr8 -2.761 0.004 1.960 +1.62 +0.06", "Sr9 0.010 -2.770 1.960 +1.62 +0.06", "Sr10 2.768 0.004 -1.969 +1.62 +0.07", "Sr11 0.005 2.768 -1.973 +1.62 +0.07", "Sr12 0.012 2.775 1.964 +1.62 +0.06", "Sr13 -2.763 0.012 -1.981 +1.62 +0.05", "Sr14 0.002 -2.769 -1.977 +1.62 +0.06", "Sr15 2.777 -0.006 1.968 +1.62 +0.05", "Ti16 -2.760 -2.748 -0.015 +2.29 -0.14", "Ti17 0.010 0.004 3.910 +2.29 -0.15", "Ti18 0.005 -0.001 -3.915 +2.29 -0.14"]}, "primitive_cell_Å": ["-5.5178 0.0000 0.0000", "0.0000 -5.5178 0.0000", "2.7589 2.7589 3.9129"], "supercell_matrix": [[-2, 1, 0], [-1, -1, 1], [2, 1, 3]], "nearest_image_Å": 12.3}, "run_times": ["r²SCAN relaxation in VASP, with core levels and a triplet's single point (130 atoms): 1,336 s on 16 vCPUs (AMD EPYC).", "r²SCAN relaxation of the perfect cell in VASP, with core levels and Bader charges (130 atoms): 259 s on 16 vCPUs (AMD EPYC).", "r²SCAN single point in VASP, and its Bader charges in critic2, 2 runs (130 atoms): 326 to 336 s each on 16 vCPUs (AMD EPYC).", "r²SCAN single points without a core hole and with each, in VASP, from a semilocal warm-up, 3 runs (130 atoms): 279 to 861 s each on 16 vCPUs (AMD EPYC, Intel Xeon).", "HSE06 single point without a core hole, in VASP, from a semilocal warm-up, 2 runs (130 atoms): 1,260 to 1,361 s each on 16 vCPUs (AMD EPYC, Intel Xeon).", "HSE06 single point with a core hole, in VASP, from a semilocal warm-up, 5 runs (130 atoms): 908 to 1,559 s each on 16 vCPUs (AMD EPYC, Intel Xeon).", "PBEsol single points without a core hole and with each, in VASP, from a semilocal warm-up, 3 runs (130 atoms): 173 to 435 s each on 16 vCPUs (AMD EPYC, Intel Xeon).", "PBEsol single point without a core hole, in VASP, from a semilocal warm-up (130 atoms): 203 s on 16 vCPUs (AMD EPYC)."]}